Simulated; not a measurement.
{"formula": "Ba3CoN2F", "space_group": "P4/mmm", "property": "electric field gradients and quadrupole couplings", "method": {"name": "r²SCAN", "program": "dft", "known_error": "In our tests on 74 crystals, none a known magnet or with a U, 83 quadrupole couplings lay typically 10% from the measured ones, but small ones can be far off, and in four salts with nearly degenerate d orbitals Fe's Mössbauer splittings were mostly 1.6 to 3 times too large."}, "notes": ["The gradients are for atoms at rest. Vzz is the tensor's principal value of largest size. A coupling is the size of eQVzz/h, for the isotope's tabulated quadrupole moment Q (Stone, IAEA, INDC(NDS)-0833, 2021). A site's number counts its element's sites in the structure's order.", "The gradients are those of the magnetic state, whose order, uneven filling of the orbitals or slight distortion can give a site a gradient or an asymmetry that the structure's symmetry forbids. Where it makes a site's atoms differ, the largest is given. An NQR line leaves out the hyperfine field of that order, which would split it.", "The remaining notes are on the crystal's structure and ground state.", "A non-collinear magnetic order, of which none was calculated, may be lower.", "r²SCAN can give a metal moments that are too large, or that the real one lacks, and can choose the wrong order."], "caution": "Some of these results are doubtful; see the notes after them.", "values": {"sites": {"Ba1": {"Vzz_1e21_V_per_m2": -34.5, "asymmetry": 0.0, "isotope": "137Ba", "quadrupole_coupling_size_MHz": 197, "highest_NQR_line_MHz": 98.3}, "Ba2": {"Vzz_1e21_V_per_m2": 28.2, "asymmetry": 0.0, "isotope": "137Ba", "quadrupole_coupling_size_MHz": 161, "highest_NQR_line_MHz": 80.3}, "Co": {"Vzz_1e21_V_per_m2": -8.78, "asymmetry": 0.0, "Vzz_axis": "along c (towards a neighbouring N)", "isotope": "59Co", "quadrupole_coupling_size_MHz": 89.2, "highest_NQR_line_MHz": 19.1}, "N": {"Vzz_1e21_V_per_m2": -2.06, "asymmetry": 0.0, "isotope": "14N", "quadrupole_coupling_size_MHz": 1.02, "highest_NQR_line_MHz": 0.765}, "F": {"Vzz_1e21_V_per_m2": -1.51, "asymmetry": 0.0}}}, "structure": {"cell": {"a": 4.079, "c": 9.003}, "sites": [["Ba", "1a", 0, 0, 0], ["Ba", "2h", 0.5, 0.5, 0.3082], ["Co", "1b", 0, 0, 0.5], ["N", "2g", 0, 0, 0.3003], ["F", "1c", 0.5, 0.5, 0]], "relaxed_in": "r²SCAN", "starting_structure": "a calculated one, made by putting other elements into a structure from the Materials Project or the Crystallography Open Database and relaxing it with the learned potential PET-OMat"}, "ground_state": {"method": "r²SCAN", "program": "dft", "energy_above_hull_meV_per_atom": 84, "magnetic_order": "antiferromagnetic"}, "notes_on_the_results": {"notes": ["By Löwdin's projections, Co's d orbitals hold 7.51 electrons, and dxy + dx²−y² − (dxz + dyz)/2 − dz² is +0.69, with z along the axis of Vzz. These counts move charge from anions to cations, so they compare only between sites with like neighbours, and to about 0.03 electron. A positive imbalance makes Vzz more positive, but uneven p orbitals, which aren't counted, often outweigh it.", "At Ba1, Ba2, N and F, a coarser mesh of k-points may change the gradient by up to a quarter, or by 0.04 × 10²¹ V/m² where it is small.", "The remaining notes are on the crystal's structure and ground state.", "Without a U, r²SCAN may turn an insulating nitride with moments into a metal: in our tests HSE06 opened a gap of over 0.3 eV in 12 of 40 such metals."]}, "run_times": {"this_property": ["r²SCAN single point with electric field gradients, 2 runs (14 atoms, spin-polarised): 46 s (288 k-points) and 82 s (676 k-points) on 16 vCPUs (AMD EPYC).", "r²SCAN single point (14 atoms, 288 k-points, spin-polarised): 58 s on 16 vCPUs (AMD EPYC).", "Together these used 50 vCPU-minutes."]}}